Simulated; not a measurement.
{"formula": "K2PuSnTe4", "space_group": "P2/m", "property": "Bader charges", "method": {"name": "r²SCAN+rVV10, with Bader's analysis of the density", "program": "our DFT code", "known_error": "In our tests on over 100 crystals, our DFT code's and VASP's mean charges of an element differed by 0.01 e in the median, and by about 0.3 e at most, in perchlorates, where our DFT code's match a calculation with all the electrons."}, "notes": ["Sites are numbered by element in the order of the structure's list, and are given only where an element's atoms differ by 0.05 e or more.", "A Bader charge is not an oxidation state: in a salt it's usually smaller, and in an alloy it also counts how the atoms share the space.", "Our own script averages the atoms' charges, and gives any maximum of the density on a bond between two like atoms of a non-metal or metalloid to those atoms.", "Electrons between the atoms, as in an electride, count as an atom's unless the density has a maximum there.", "The values leave out spin–orbit coupling.", "The remaining notes are on the crystal's structure and ground state.", "A partly filled 5f shell has several states in r²SCAN, and a calculation can end in one that is up to 0.1 eV per atom above the lowest, with another gap and another ranking of the magnetic orders. In our tests, r²SCAN's volumes for metals with moments on plutonium ran from 6% too small to 10% too large.", "The ground state's moments on plutonium are the spins alone, without the orbital moments that spin–orbit coupling brings. The real moments on plutonium, and their order, may be quite different, and in many such metals they vanish.", "DFT can miss strong correlation in the 5f bands of plutonium, so the real states at the Fermi level may be quite different.", "r²SCAN+rVV10 can give a metal moments that are too large, or that the real one lacks, and can choose the wrong order."], "caution": "The crystal's structure or ground state is in some doubt; see the notes after the results.", "structure": {"cell": {"a": 7.884, "b": 4.505, "c": 8.471, "beta": 107.65}, "sites": [["K", "1a", 0, 0, 0], ["K", "1e", 0.5, 0.5, 0], ["Pu", "1f", 0, 0.5, 0.5], ["Sn", "1g", 0.5, 0, 0.5], ["Te", "2m", 0.239, 0, 0.7109], ["Te", "2n", 0.2642, 0.5, 0.2914]], "relaxed_in": "r²SCAN+rVV10", "starting_structure": "a calculated one from the Alexandria database"}, "values": {"mean_charges_e": {"K": 0.79, "Pu": 1.6, "Sn": 0.83, "Te": -1.0}, "charges_of_unlike_sites_e": {"Te1": -1.07, "Te2": -0.94}, "mean_basin_volumes_Å3": {"K": 22.7, "Pu": 23.2, "Sn": 24.2, "Te": 48.5}}, "ground_state": {"method": "r²SCAN+rVV10", "program": "our DFT code", "energy_above_hull_meV_per_atom": 41, "magnetic_order": "antiferromagnetic", "kind_of_order_is_decided_in_this_method": false}, "notes_on_the_results": {"notes": ["The remaining notes are on the crystal's structure and ground state.", "The magnetic order is undecided, since the lowest states are too close to rank with confidence.", "Spin–orbit coupling takes the ground state's density of states at the Fermi level from 0.60 to 0.41 per eV per atom. So large a change may come from a sharp peak, and is then unreliable."]}, "run_times": {"this_property": ["Our DFT code, r²SCAN+rVV10 single point with Bader charges (16 atoms, 180 k-points, spin-polarised): 5.2 min on 16 vCPUs (AMD EPYC)."]}}